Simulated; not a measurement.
{"formula": "CrHfF6", "space_group": "I4/mmm", "property": "electronic permittivity and Born charges", "method": {"name": "HSE06 perturbation theory, with the ions held, on the structure from r²SCAN+U (U = 1 eV on Cr), in its magnetic order and averaged over that order's domains", "program": "dft", "known_error": "In our tests of HSE06 on 15 magnetic insulators, beside four in which it gave no value or didn't finish, the electronic permittivity was typically 6% from the measured one, and no crystal's mean error was much over 10%, except in two compounds of Eu, whose values were 20 and 51% too high."}, "notes": ["The indices and the reflectance, at normal incidence, hold well below the gap and above the vibrations, and the polarisability is by Clausius and Mossotti's relation. A single permittivity is a mean over directions, and the single index and the reflectance follow from the mean electronic permittivity. The principal indices are listed lowest first, and the birefringence is their spread.", "Tensors have x along a and y in the plane of a and b, and a Born tensor is that of the atom at its site's listed position, with a row for each direction of the field. An element's sites are numbered in the structure's order.", "The structure's stability wasn't tested in HSE06.", "The values leave out spin–orbit coupling.", "The remaining notes are on the crystal's structure and ground state.", "In our tests on five chlorides and bromides, the gap in r²SCAN with a U was up to 1.5 eV too narrow. We have tested no fluoride, whose gap may be several eV too narrow.", "r²SCAN+U can choose the wrong magnetic order, or give one to a crystal that really has none."], "caution": "The crystal's structure or ground state is in some doubt; see the notes after the results.", "values": {"electronic_permittivity": 2.01, "refractive_index": 1.42, "principal_refractive_indices": [1.416, 1.416, 1.417], "birefringence": 0.001, "reflectance_below_the_gap": 0.03, "electronic_polarisability_Å3_per_formula_unit": 8.3, "electronic_permittivity_tensor": [[2.01, 0, 0], [0, 2.01, 0], [0, 0, 2.01]], "born_charges_e": [{"site": "Cr", "mean": 2.43, "tensor": [[2.54, 0, 0], [0, 2.54, 0], [0, 0, 2.22]]}, {"site": "Hf", "mean": 4.65, "tensor": [[4.66, 0, 0], [0, 4.66, 0], [0, 0, 4.65]]}, {"site": "F1", "mean": -1.19, "tensor": [[-0.64, 0, 0], [0, -0.64, 0], [0, 0, -2.29]]}, {"site": "F2", "mean": -1.18, "tensor": [[-1.48, -0.89, 0], [-0.89, -1.48, 0], [0, 0, -0.57]]}]}, "structure": {"cell": {"a": 5.682, "c": 8.57}, "sites": [["Cr", "2a", 0, 0, 0], ["Hf", "2b", 0, 0, 0.5], ["F", "4e", 0, 0, 0.2693], ["F", "8h", 0.2495, 0.2495, 0]], "relaxed_in": "r²SCAN+U (U = 1 eV on Cr)", "starting_structure": "a calculated one, made by putting other elements into a structure from the Materials Project or the Crystallography Open Database and relaxing it with the learned potential PET-OMat"}, "ground_state": {"method": "r²SCAN+U", "program": "dft", "energy_above_hull_meV_per_atom": 34, "magnetic_order": "antiferromagnetic"}, "notes_on_the_results": {"notes": ["The remaining notes are on the crystal's structure and ground state.", "The lowest calculated mixture of competing phases rests on the fitted energy of Cr, with which that metal's compounds are usually off by 0.1 eV for each of its atoms, and seldom by over 0.3. Alloys and other metal-rich compounds of Cr are left out in r²SCAN+U, and one of them might lower the mixture."]}, "run_times": {"this_property": ["HSE06 single point (16 atoms, 16 k-points, spin-polarised): 95 s on 16 vCPUs (AMD EPYC).", "HSE06 DFPT permittivity and Born charges with their ground state (16 atoms, 16 k-points, further k-points of its own for the field's response, spin-polarised): 2.1 min on 32 vCPUs (AMD EPYC).", "Together these used 93 vCPU-minutes."]}}